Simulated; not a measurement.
{"formula": "Zn4Te3Se", "space_group": "P-43m", "property": "shifts of the vibrations at Γ with pressure", "method": {"name": "harmonic modes at Γ, from force constants by displacements in r²SCAN+rVV10, in cells with 2% less and more volume, with the shape and atoms relaxed", "program": "The DFT code, with our own scripts for the modes and their slopes", "known_error": "In our tests on 14 insulators without moments, half of 62 measured slopes, all under 10 cm⁻¹ per GPa, were met within 0.4, and nine in ten within 1.1."}, "notes": ["A Grüneisen parameter is −d ln ν/d ln V, and a slope is that times the frequency over the bulk modulus, both at zero pressure and 0 K.", "In our tests, two codes' Grüneisen parameters differed by up to 0.15 for lines above 170 cm⁻¹, and mostly by up to 0.4 for those from 90 to 150, and none under 90 was compared. For a line near 90 cm⁻¹ that pressure softens fast, they were −5.9 and −4.4.", "Polar modes are taken at their transverse frequencies.", "The values leave out spin–orbit coupling.", "The remaining notes are on the crystal's structure and ground state.", "The gap in r²SCAN+rVV10 is typically 20 to 30% too narrow, by our tests.", "With spin–orbit coupling a gap in r²SCAN+rVV10 is usually too narrow, so it needn't be nearer the real one than the gap without."], "values": {"highest_mode_slope_cm-1_per_GPa": 7.5, "highest_mode_gruneisen_parameter": 2.16, "least_gruneisen_parameter_of_modes_from_50_cm-1": -1.5, "modes": [{"frequency_cm-1": 58, "symmetry": "T1", "allowed_in": "neither Raman nor infrared", "gruneisen_parameter": -1.5, "slope_cm-1_per_GPa": -1.6, "kinetic_energy_and_motion": "Te 54%, Zn 46%"}, {"frequency_cm-1": 58, "symmetry": "T2", "allowed_in": "Raman and infrared", "gruneisen_parameter": -1.3, "slope_cm-1_per_GPa": -1.4, "kinetic_energy_and_motion": "Zn 54%, Te 30%, Se 16%"}, {"frequency_cm-1": 157, "symmetry": "T2", "allowed_in": "Raman and infrared", "gruneisen_parameter": 1.4, "slope_cm-1_per_GPa": 3.8, "kinetic_energy_and_motion": "Te 76%, Se 18%"}, {"frequency_cm-1": 182, "symmetry": "T1", "allowed_in": "neither Raman nor infrared", "gruneisen_parameter": 2.08, "slope_cm-1_per_GPa": 6.8, "kinetic_energy_and_motion": "Zn 54%, Te 46%; stretches Zn–Te"}, {"frequency_cm-1": 184, "symmetry": "A1", "allowed_in": "Raman", "gruneisen_parameter": 1.3, "slope_cm-1_per_GPa": 4.3, "kinetic_energy_and_motion": "Zn 100%; stretches Zn–Se"}, {"frequency_cm-1": 184, "symmetry": "T2", "allowed_in": "Raman and infrared", "gruneisen_parameter": 1.72, "slope_cm-1_per_GPa": 5.7, "kinetic_energy_and_motion": "Zn 62%, Te 38%; stretches Zn–Te"}, {"frequency_cm-1": 188, "symmetry": "E", "allowed_in": "Raman", "gruneisen_parameter": 1.08, "slope_cm-1_per_GPa": 3.7, "kinetic_energy_and_motion": "Zn 100%; stretches Zn–Te"}, {"frequency_cm-1": 191, "symmetry": "T2", "allowed_in": "Raman and infrared", "gruneisen_parameter": 2.16, "slope_cm-1_per_GPa": 7.5, "kinetic_energy_and_motion": "Se 54%, Zn 43%; stretches Zn–Se"}], "bulk_modulus_GPa": 55}, "structure": {"cell": {"a": 5.974}, "sites": [["Zn", "4e", 0.2406, 0.2406, 0.2406], ["Te", "3c", 0, 0.5, 0.5], ["Se", "1a", 0, 0, 0]], "relaxed_in": "r²SCAN+rVV10", "starting_structure": "an ordered model of a disordered alloy, made by putting other elements into a structure from the Materials Project or the Crystallography Open Database and relaxing it with the learned potential PET-OMat"}, "ground_state": {"method": "r²SCAN+rVV10", "program": "dft", "energy_above_hull_meV_per_atom": 18, "magnetic_order": "none"}, "notes_on_the_results": {"notes": ["A separate calculation of its harmonic spectrum, by frozen waves, found no imaginary mode at its own wavevectors."]}, "run_times": {"this_property": ["r²SCAN+rVV10 relaxation in a fixed cell, 2 runs (8 atoms, 256 k-points): 7 s (1 step) and 8 s (2 steps) on 16 vCPUs (AMD EPYC).", "r²SCAN+rVV10 relaxation in a fixed cell (8 atoms, 256 k-points, 2 steps): 16 s on 4 vCPUs (AMD EPYC).", "r²SCAN+rVV10 finite-difference Γ-point phonons with their ground state, 3 runs (8 atoms, 5×5×5 k-mesh): 26 to 31 s each on 16 vCPUs (AMD EPYC), summing to 84 s.", "Together these used 27 vCPU-minutes."]}}